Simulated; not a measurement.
{"property": "formation energy and charge levels of a defect in a 2D semiconductor or insulator", "host": "monolayer SnS₂ (1T)", "formula": "SnS2", "defect": "Be on a site of Sn", "symbol": "Be_Sn", "series": ["Atoms on a site of Sn, in monolayer SnS₂, with what is put in changing", "Monolayers with Be on the site of a cation, with the host changing"], "method": "Plane-wave PAW DFT in our DFT code, on a free-standing monolayer that repeats only in its plane, with no symmetry and no vibrations. r²SCAN+rVV10 made 82 rough relaxations in a cell of 36 sites at one k-point, from different sites, remade bonds, random moves and net spins, and from the lowest neutral shapes among 120 relaxations in the learned potential PET-MAD and in another. r²SCAN+rVV10 relaxed the lowest few at each charge in the main cell of 108 sites at Γ, and HSE06, which has no dispersion here, relaxed the lowest few of those, and each charge's shape at the next. r²SCAN+rVV10 also tried HSE06's lowest. rev-vdW-DF2 relaxed only r²SCAN+rVV10's lowest, or failing that HSE06's. Each of these three functionals has its own lattice, which is held. Forces were brought under 0.025 eV/Å. The charges from −2 to +2 were tried. The screened hybrid is a single point on HSE06's structure. It is r²SCAN with a share of exact exchange that follows the sheet's calculated screening, from 13% at short range to 100% at long range. Spin–orbit coupling is only in the values that name it, which are single points with any moment along the normal. Each listed charge's lowest state in the main cell was tested by our DFT code's search for lower electronic states. A charged cell is corrected to a lone defect by our own form of the dielectric-slab correction (after Komsa and others, Phys. Rev. X 4, 031044), with r²SCAN+rVV10's static polarisabilities and the far atoms' potentials.", "lab_check_and_known_error": "This kind missed its lab check for levels, sites and ionisation energies, and passed it for the type of doping. The levels were measured by tunnelling in Mo and W dichalcogenides on substrates, while these sheets are free, and are themselves uncertain by 0.1 to 0.35 eV. With spin–orbit shifts added, HSE06's one-electron levels missed 21 measured depths by 0.30 eV on average (14% of the gap, against a mark of 10%), mostly by being shallower, and ordered 87% of clearly different pairs rightly. Its charge transition levels missed 12 by 0.29 eV (15%), the screened hybrid's by 0.27 (14%), and both ordered only 55% rightly. HSE06 had the measured type of doping in 24 of 26 cases, and the site, shape or spin in 10 of 14, some of them measured on thicker crystals, and two hosts' ionisation energies missed by 3% on average. Before doubtful measurements were set aside those were 25 of 29, 10 of 15 and, for three hosts, 6%. No formation energy was checked against a measurement. In r²SCAN+rVV10, and mostly in Mo and W dichalcogenides, a cell about twice as large moved formation energies and levels by 0.02 eV on average (under 1% of the mean energy or gap), though a shallow carrier's can move by 0.2. In that functional VASP repeated 49 formation energies to 0.02 eV on average (0.7% of their mean size), and 99 levels to under 0.01 eV (0.3% of the gap). In 59 cases from across this kind, a search with three times the starts found an HSE06 state that was over 0.1 eV lower (4% of a typical gap) at 10 of 195 charges, by up to 0.85 eV, though at none in a Mo or W dichalcogenide.", "definitions": "A defect counts as named while its guests stay near their sites and no other atom leaves its own by most of a bond. Other defects of the same atoms, such as swaps, weren't searched in full. Charge transition levels are thermodynamic, between the lowest shapes and spins found at each charge, and include the weakly screened energy of charging a sheet in vacuum. Of the band gaps, only the screened hybrid's and G₀W₀'s have that energy too, so a level just beyond another method's edge (a negative depth) can be inside a free sheet's gap. The screened hybrid's depths can be a few tenths of an eV too large, as its gap is mostly wider than G₀W₀'s and lacks spin–orbit coupling. A substrate or a dielectric would narrow the gap, and make donors and acceptors shallower. A carrier spreads over the cell if its mean weight on the outer half of the atoms is over 60% of that on all. A charge that is only such a carrier isn't counted, and a method that doesn't hold a charge has no value for its levels. A defect that is positive at mid-gap acts as a donor, and one that is negative as an acceptor, while a neutral one may still be a deep trap. There two charges are given where a level lies within 0.1 eV, and a neutral defect's spread carrier counts as given up. The screening length is 2π times the in-plane polarisability. One-electron levels are Kohn–Sham eigenvalues above that method's valence band, aligned by the far atoms with no charge correction. They're among the ten bands on either side of the last filled one, less those that spread over the cell. Without spin or spin–orbit coupling each holds two electrons. HSE06's solid reservoirs have r²SCAN+rVV10's cells, which are scaled to its own minimum unless they hold layers, chains or molecules. In a limit that is rich in one of the host's elements, the monolayer sets the other's, and no further compound is considered. A method in which the monolayer is unstable against its elements has no such limits. Heights count from the bent sheet, and nearest atoms are in Å from the defect's middle, with z along the normal. Moments are Hirshfeld's. A small v is a vacancy.", "notes": ["In HSE06 the charge +1 is stable over less than 0.15 eV, which is within the method's error."], "host_values": {"lattice_constants_Å": {"HSE06": [3.66], "r²SCAN+rVV10": [3.655], "rev-vdW-DF2": [3.683]}, "bonds_in_HSE06_Å": {"Sn–S": [2.56]}, "band_gap_eV": {"HSE06": 2.52, "screened hybrid": 3.58, "r²SCAN+rVV10": 1.95, "rev-vdW-DF2": 1.48, "r²SCAN+rVV10 with spin–orbit coupling": 1.96, "G₀W₀ from r²SCAN, on HSE06's structure": 3.38}, "valence_band_from_the_vacuum_eV": {"HSE06": -7.44, "screened hybrid": -8.03, "r²SCAN+rVV10": -7.11, "rev-vdW-DF2": -6.95, "r²SCAN+rVV10 with spin–orbit coupling": -7.11}, "static_screening_length_in_r²SCAN+rVV10_Å": 46.2, "carriers_trapped_by_the_perfect_sheet": {"about": "In the same cells and methods, the sheet with no defect was searched for a pair of holes or of electrons that traps itself, from joined atoms and broken bonds, and in HSE06 for a single carrier, from a few distortions. A positive depth means that they are lower trapped than in the band, and a negative one that the state is metastable. No barrier to trapping was calculated, and none of this was checked against a measurement.", "states": [{"carriers": "two holes", "structure_in_HSE06": "Of the host's atoms, these have drawn together: S–S from 3.66 to 2.11 Å. Of the host's atoms, these have drawn apart: S–Sn from 2.56 to 3.73 Å and S–Sn from 2.56 to 3.74 Å. The sheet bends by 0.2 Å across the cell.", "transition": "(+2/0)", "above_the_valence_band_eV": {"HSE06": 0.08, "screened hybrid": 0.51, "r²SCAN+rVV10": -0.37}}]}, "formation_energy_eV_per_formula_unit": {"HSE06": -1.36, "r²SCAN+rVV10": -1.38, "rev-vdW-DF2": -1.11}}, "formation_energy_when_neutral_eV": {"from hcp Be and α-Sn": {"HSE06": 0.94, "r²SCAN+rVV10": 1.21, "rev-vdW-DF2": 0.71}, "on the two limits": "They are lower bounds, since a guest's own compounds with the host's elements may form first, which can raise them by several eV.", "Sn-rich, with Be from hcp Be": {"HSE06": 0.94, "r²SCAN+rVV10": 1.21, "rev-vdW-DF2": 0.71}, "S-rich, with Be from hcp Be": {"HSE06": -0.42, "r²SCAN+rVV10": -0.17, "rev-vdW-DF2": -0.4}}, "charge_with_the_Fermi_level_at_mid_gap": {"HSE06": "0", "screened hybrid": "0", "r²SCAN+rVV10": "0", "rev-vdW-DF2": "0"}, "charges_stable_within_the_gap": {"HSE06": [2, 1, 0, -2], "screened hybrid": [2, 1, 0, -2]}, "charge_transition_levels": [{"transition": "(+2/+1)", "caution": "Some of these results are doubtful; see the notes after them.", "from_the_vacuum_eV": {"HSE06": -6.6, "screened hybrid": -6.76, "r²SCAN+rVV10": -6.77, "rev-vdW-DF2": -6.76, "r²SCAN+rVV10 with spin–orbit coupling": -6.77}, "above_the_valence_band_eV": {"HSE06": 0.84, "screened hybrid": 1.27, "r²SCAN+rVV10": 0.34, "rev-vdW-DF2": 0.19, "r²SCAN+rVV10 with spin–orbit coupling": 0.34}, "below_the_conduction_band_eV": {"HSE06": 1.68, "screened hybrid": 2.32, "r²SCAN+rVV10": 1.61, "rev-vdW-DF2": 1.3, "r²SCAN+rVV10 with spin–orbit coupling": 1.62}, "notes_on_the_results": {"caution": ["At the charge +1 the same atoms were 0.4 eV lower as another defect, in HSE06, which isn't counted."]}}, {"transition": "(+1/0)", "caution": "Some of these results are doubtful; see the notes after them.", "from_the_vacuum_eV": {"HSE06": -6.55, "screened hybrid": -6.6, "r²SCAN+rVV10": -6.59, "rev-vdW-DF2": -6.66, "r²SCAN+rVV10 with spin–orbit coupling": -6.59}, "above_the_valence_band_eV": {"HSE06": 0.89, "screened hybrid": 1.43, "r²SCAN+rVV10": 0.52, "rev-vdW-DF2": 0.29, "r²SCAN+rVV10 with spin–orbit coupling": 0.52}, "below_the_conduction_band_eV": {"HSE06": 1.63, "screened hybrid": 2.16, "r²SCAN+rVV10": 1.43, "rev-vdW-DF2": 1.2, "r²SCAN+rVV10 with spin–orbit coupling": 1.44}, "notes_on_the_results": {"caution": ["At the charge +1 the same atoms were 0.4 eV lower as another defect, in HSE06, which isn't counted."]}}, {"transition": "(0/-1)", "from_the_vacuum_eV": {"HSE06": -4.9, "screened hybrid": -5.11, "r²SCAN+rVV10": -5.11, "rev-vdW-DF2": -4.92, "r²SCAN+rVV10 with spin–orbit coupling": -5.11}, "above_the_valence_band_eV": {"HSE06": 2.54, "screened hybrid": 2.91, "r²SCAN+rVV10": 2.0, "rev-vdW-DF2": 2.02, "r²SCAN+rVV10 with spin–orbit coupling": 2.0}, "below_the_conduction_band_eV": {"HSE06": -0.02, "screened hybrid": 0.67, "r²SCAN+rVV10": -0.05, "rev-vdW-DF2": -0.54, "r²SCAN+rVV10 with spin–orbit coupling": -0.05}, "notes_on_the_results": {"caution": ["In HSE06 the charge -1 is never the lowest (negative U)."]}}, {"transition": "(-1/-2)", "from_the_vacuum_eV": {"HSE06": -5.44, "screened hybrid": -5.52, "r²SCAN+rVV10": -5.41, "rev-vdW-DF2": -5.38, "r²SCAN+rVV10 with spin–orbit coupling": -5.41}, "above_the_valence_band_eV": {"HSE06": 2.0, "screened hybrid": 2.51, "r²SCAN+rVV10": 1.7, "rev-vdW-DF2": 1.56, "r²SCAN+rVV10 with spin–orbit coupling": 1.7}, "below_the_conduction_band_eV": {"HSE06": 0.52, "screened hybrid": 1.08, "r²SCAN+rVV10": 0.25, "rev-vdW-DF2": -0.08, "r²SCAN+rVV10 with spin–orbit coupling": 0.26}, "notes_on_the_results": {"caution": ["In HSE06 the charge -1 is never the lowest (negative U)."]}}, {"transition": "(0/-2)", "from_the_vacuum_eV": {"HSE06": -5.17, "screened hybrid": -5.32, "r²SCAN+rVV10": -5.26, "rev-vdW-DF2": -5.15, "r²SCAN+rVV10 with spin–orbit coupling": -5.26}, "above_the_valence_band_eV": {"HSE06": 2.27, "screened hybrid": 2.71, "r²SCAN+rVV10": 1.85, "rev-vdW-DF2": 1.79, "r²SCAN+rVV10 with spin–orbit coupling": 1.85}, "below_the_conduction_band_eV": {"HSE06": 0.25, "screened hybrid": 0.87, "r²SCAN+rVV10": 0.1, "rev-vdW-DF2": -0.31, "r²SCAN+rVV10 with spin–orbit coupling": 0.11}}], "agreement_of_the_methods": "HSE06, r²SCAN+rVV10 and rev-vdW-DF2 agree on the sign of the formation energy from the elements, and span 0.50 eV, or 41% of the largest. HSE06, screened hybrid, r²SCAN+rVV10 and rev-vdW-DF2 agree on its charge at mid-gap. From the vacuum, the 4 functionals' (+2/+1) levels span 0.17 eV, or 7% of HSE06's gap. From the vacuum, the 4 functionals' (+1/0) levels span 0.11 eV, or 4% of HSE06's gap. From the vacuum, the 4 functionals' (0/-1) levels span 0.21 eV, or 8% of HSE06's gap. From the vacuum, the 4 functionals' (-1/-2) levels span 0.14 eV, or 6% of HSE06's gap. From the vacuum, the 4 functionals' (0/-2) levels span 0.17 eV, or 7% of HSE06's gap.", "states": [{"charge": 2, "method": "HSE06", "net_spin_μB": 0, "structure": "One S lies 0.65 Å along the normal and 0.95 Å sideways from a site of Sn, with 2 S at 2.05 and 2.09 Å and 1 Be at 2.08 Å. From it, that site's other neighbours are 3 S at 3.27, 3.33 and 3.39 Å. One Be lies 0.22 Å along the normal and 0.94 Å sideways from a site of Sn, with 4 S at 2.08 (×3) and 2.10 Å. A site of S is empty, and around it Sn–Sn is 4.18 Å, against 3.66 Å in the perfect sheet. Those two sites are 2.56 Å apart.", "Bader_charges_e": ["S -0.26", "Be +1.65"], "one_electron_levels_in_the_gap_eV": {"HSE06": ["2.34: empty, 67% on S, 32% on Sn"], "r²SCAN+rVV10 with spin–orbit coupling": ["1.73 (×2): empty"]}, "charge_correction_eV": 2.39, "nearest_atoms": ["S -0.23 -0.79 -0.67", "Be 1.43 0.10 0.20", "S 0.45 -2.49 -1.59", "S 2.54 0.77 -1.42", "S 2.44 -1.29 1.36", "S -1.09 -1.37 1.14", "S 0.69 1.67 1.37", "Sn -1.09 3.00 0.25", "Sn 4.38 -0.31 -0.03", "Sn -3.35 -0.52 0.24", "Sn 2.56 2.87 -0.02", "Sn -1.36 -3.77 -0.10", "S -3.12 -2.46 -1.39", "S -2.93 1.63 1.42", "S -2.91 3.76 -1.34", "Sn 2.48 -3.44 0.03", "S 4.35 1.79 1.45", "S -4.83 0.62 -1.38", "S 0.61 3.86 -1.39"], "next_states_found": [{"higher_by_eV": {"HSE06": 0.05}, "net_spin_μB": 0, "structure": "One S lies 0.32 Å along the normal and 1.03 Å sideways from a site of Sn, with 2 S at 2.06 Å and 1 Be at 2.08 Å. From it, that site's other neighbours are 3 S at 3.31 (×2) and 3.33 Å. One Be lies 0.34 Å along the normal and 0.91 Å sideways from a site of Sn, with 4 S at 2.08 Å. A site of S is empty, and around it Sn–Sn is 4.12 Å, against 3.66 Å in the perfect sheet. Those two sites are 2.56 Å apart. The sheet bends by 0.2 Å across the cell."}]}, {"charge": 1, "method": "HSE06", "net_spin_μB": 1, "structure": "One S lies 1.18 Å along the normal and 0.91 Å sideways from a site of Sn, with 1 S at 2.02 Å and 1 Be at 2.06 Å. From it, that site's other neighbours are 4 S at 2.84, 3.24, 3.48 and 3.53 Å. One Be lies 0.82 Å sideways from a site of Sn, with 4 S at 2.06, 2.09 (×2) and 2.12 Å. A site of S is empty, and around it Sn–Sn is 4.16 Å, against 3.66 Å in the perfect sheet. Those two sites are 2.56 Å apart. The sheet bends by 0.2 Å across the cell.", "largest_moments_μB": ["S 0.46", "S 0.33", "S 0.06"], "Bader_charges_e": ["S -0.41", "Be +1.65"], "one_electron_levels_in_the_gap_eV": {"HSE06": ["0.43: up, filled, 94% on S, 5% on Sn", "2.06: down, empty, 89% on S, 9% on Sn"], "r²SCAN+rVV10 with spin–orbit coupling": ["0.45: filled", "1.39: empty"]}, "charge_correction_eV": 0.6, "nearest_atoms": ["S -0.17 -0.76 -1.23", "Be 1.35 0.05 -0.10", "S 0.43 -2.62 -1.72", "S 2.38 -1.25 1.16", "S 2.63 0.84 -1.57", "S 0.68 1.60 1.17", "S -1.19 -1.44 1.33", "Sn -1.09 3.01 0.20", "Sn -3.23 -0.56 0.32", "Sn 4.37 -0.30 -0.14", "Sn 2.56 2.87 -0.10", "Sn -1.33 -3.62 0.06", "S -3.16 -2.50 -1.35", "S -2.91 1.70 1.45", "S -2.91 3.79 -1.37", "S -4.75 0.61 -1.32", "Sn 2.47 -3.42 -0.10", "S 0.62 3.92 -1.46", "S 4.34 1.79 1.39"], "next_states_found": [{"higher_by_eV": {"HSE06": 0.26}, "net_spin_μB": 1, "structure": "One S lies 0.06 Å along the normal and 1.15 Å sideways from a site of Sn, with 1 Be at 2.06 Å and 1 S at 2.06 Å. From it, that site's other neighbours are 4 S at 2.71, 3.26, 3.32 and 3.42 Å. One Be lies 0.49 Å along the normal and 0.84 Å sideways from a site of Sn, with 4 S at 2.06, 2.09 (×2) and 2.11 Å. A site of S is empty, and around it Sn–Sn is 4.10 Å, against 3.66 Å in the perfect sheet. Those two sites are 2.56 Å apart. The sheet bends by 0.3 Å across the cell."}, {"higher_by_eV": {"HSE06": 0.41}, "net_spin_μB": 1, "structure": "One S lies 0.69 Å along the normal and 0.93 Å sideways from a site of Sn, with 1 Be at 2.06 Å and 2 S at 2.06 and 2.11 Å. From it, that site's other neighbours are 3 S at 3.25, 3.35 and 3.40 Å. One Be lies 0.21 Å along the normal and 0.93 Å sideways from a site of Sn, with 4 S at 2.06, 2.08 (×2) and 2.11 Å. A site of S is empty, and around it Sn–Sn is 4.19 Å, against 3.66 Å in the perfect sheet. Those two sites are 2.56 Å apart."}]}, {"charge": 0, "method": "HSE06", "net_spin_μB": 0, "structure": "One S lies 1.52 Å along the normal and 0.65 Å sideways from a site of Sn, with 1 S at 2.02 Å and 1 Be at 2.07 Å. From it, that site's other neighbours are 4 S at 3.27, 3.39 and 3.54 (×2) Å. One Be lies 0.52 Å along the normal and 0.16 Å sideways from a site of Sn, with 4 S at 2.07, 2.12 (×2) and 2.16 Å. A site of S is empty, and around it Sn–Sn is 4.07 Å, against 3.66 Å in the perfect sheet. Those two sites are 2.56 Å apart. The sheet bends by 0.3 Å across the cell.", "Bader_charges_e": ["S -0.59", "Be +1.65"], "one_electron_levels_in_the_gap_eV": {"HSE06": ["0.14: filled, 89% on S, 6% on Be, 5% on Sn", "0.23: filled, 92% on S, 6% on Sn", "1.07: filled, 91% on S, 8% on Sn"], "r²SCAN+rVV10 with spin–orbit coupling": ["0.14 (×2): filled", "0.20 (×2): filled", "1.08 (×2): filled"]}, "nearest_atoms": ["S -0.63 -0.03 1.61", "Be -0.61 0.46 -0.39", "S -2.50 -0.80 1.71", "S -2.25 1.60 -1.08", "S 1.07 1.58 -1.05", "S -0.65 -1.41 -1.48", "Sn 3.19 0.78 -0.14", "Sn 1.13 -2.72 -0.35", "S -0.54 3.23 1.97", "S 2.92 -3.54 1.27", "S 2.98 -1.41 -1.47", "S 4.78 -0.42 1.39", "Sn -4.17 0.61 0.18", "Sn -2.31 3.75 0.37", "Sn -2.45 -2.61 -0.10", "Sn 1.16 3.81 0.35", "S -0.53 -3.67 1.28", "S 3.15 2.69 1.55"], "next_states_found": [{"higher_by_eV": {"HSE06": 0.06}, "net_spin_μB": 0, "structure": "One S lies 0.20 Å beyond the sheet's outer plane of atoms, bridging two atoms, with 1 S at 2.03 Å and 1 Be at 2.06 Å. One Be lies 0.24 Å along the normal and 0.69 Å sideways from a site of Sn, with 4 S at 2.06, 2.12 (×2) and 2.16 Å. From it, that site's other neighbours are 2 S at 3.18 and 3.52 Å. A site of S is empty, and around it Sn–Sn is 4.11 Å, against 3.66 Å in the perfect sheet. Those two sites are 2.56 Å apart. The sheet bends by 0.2 Å across the cell."}, {"higher_by_eV": {"HSE06": 1.21}, "net_spin_μB": 2, "structure": "One Be lies 0.61 Å along the normal and 0.62 Å sideways from a site of Sn, with 4 S at 2.12 (×2) and 2.15 (×2) Å. From it, that site's other neighbours are 2 S at 3.36 Å. Around a taken site of Sn, S–S has closed from 3.59 to 2.89 Å (×2). The sheet bends by 0.3 Å across the cell."}]}, {"charge": -1, "method": "HSE06", "net_spin_μB": 1, "structure": "One Be lies 0.57 Å along the normal and 0.49 Å sideways from a site of Sn, with 4 S at 2.12, 2.14, 2.20 and 2.24 Å. From it, that site's other neighbours are 2 S at 3.13 and 3.57 Å. Around a taken site of Sn, S–S has closed from 3.59 to 3.01 Å. The sheet bends by 0.3 Å across the cell.", "largest_moments_μB": ["S 0.57", "S 0.35"], "Bader_charges_e": ["Be +1.66"], "one_electron_levels_in_the_gap_eV": {"HSE06": ["0.09: up, filled, 92% on S, 7% on Sn", "0.13: up, filled, 92% on S, 7% on Sn", "0.54: up, filled, 94% on S, 5% on Sn", "0.11: down, filled, 92% on S, 7% on Sn", "0.15: down, filled, 92% on S, 8% on Sn", "0.57: down, filled, 94% on S, 5% on Sn", "1.94: down, empty, 94% on S, 5% on Sn"], "r²SCAN+rVV10 with spin–orbit coupling": ["0.04: filled", "0.10 (×2): filled", "0.14 (×3): filled", "0.67 (×2): filled", "1.15: empty"]}, "charge_correction_eV": 0.61, "nearest_atoms": ["Be 0.00 0.00 -0.52", "S -1.94 1.07 -0.85", "S 1.36 1.35 -1.44", "S -0.40 -1.82 -1.58", "S 1.19 -0.71 1.18", "S -2.26 -0.83 1.47", "S -0.30 2.63 1.87", "Sn 1.39 -2.86 -0.12", "Sn 3.17 0.27 -0.06", "Sn -2.12 3.34 0.42", "Sn 1.34 3.35 0.20", "Sn -2.20 -2.84 -0.12", "Sn -4.12 0.21 0.18", "S 3.27 -1.85 -1.54"], "next_states_found": [{"higher_by_eV": {"HSE06": 0.02}, "net_spin_μB": 1, "structure": "One S lies 1.45 Å along the normal and 0.64 Å sideways from a site of Sn, with 1 S at 2.03 Å and 1 Be at 2.08 Å. From it, that site's other neighbours are 4 S at 3.26, 3.36 and 3.54 (×2) Å. One Be lies 0.60 Å along the normal and 0.21 Å sideways from a site of Sn, with 4 S at 2.08, 2.12 (×2) and 2.14 Å. A site of S is empty, and around it Sn–Sn is 3.86 Å, against 3.66 Å in the perfect sheet. Those two sites are 2.56 Å apart. The sheet bends by 0.2 Å across the cell."}, {"higher_by_eV": {"HSE06": 0.13}, "net_spin_μB": 1, "structure": "One Be lies 1.12 Å along the normal from a site of Sn, with 3 S at 2.04 and 2.06 (×2) Å. From it, that site's other neighbours are 3 S at 3.48 (×2) and 3.53 Å."}]}, {"charge": -2, "method": "HSE06", "net_spin_μB": 0, "structure": "One Be lies 1.07 Å along the normal from a site of Sn, with 3 S at 2.06 Å. From it, that site's other neighbours are 3 S at 3.49 Å. The sheet bends by 0.1 Å across the cell.", "Bader_charges_e": ["Be +1.67"], "one_electron_levels_in_the_gap_eV": {"HSE06": ["0.11: filled, 92% on S, 8% on Sn", "0.15: filled, 92% on S, 8% on Sn", "0.27: filled, 94% on S", "0.64 (×2): filled, 94% on S, 5% on Sn"], "r²SCAN+rVV10 with spin–orbit coupling": ["0.10 (×6): filled", "0.16 (×2): filled", "0.40 (×2): filled", "0.77 (×4): filled"]}, "charge_correction_eV": 2.44, "nearest_atoms": ["Be 0.00 0.00 -0.92", "S 1.75 1.01 -1.32", "S 0.00 -2.03 -1.32", "S -1.75 1.01 -1.32", "S 0.00 2.30 1.70", "S 1.99 -1.15 1.70", "S -1.99 -1.15 1.70", "Sn -1.73 3.09 0.18", "Sn 1.81 -3.05 0.18", "Sn 3.55 -0.05 0.18", "Sn 1.73 3.09 0.18", "Sn -1.81 -3.05 0.18", "Sn -3.54 -0.05 0.18"], "next_states_found": [{"higher_by_eV": {"HSE06": 0.01}, "net_spin_μB": 0, "structure": "One Be lies 0.61 Å along the normal and 0.34 Å sideways from a site of Sn, with 4 S at 2.15 (×2), 2.22 and 2.28 Å. From it, that site's other neighbours are 2 S at 3.45 Å. The sheet bends by 0.2 Å across the cell."}]}], "lowest_neutral_shapes_of_the_search": [{"method": "r²SCAN+rVV10, roughly, in the small cell", "above_the_lowest_eV": 0.0, "net_spin_μB": 0, "structure": "One S lies 1.45 Å along the normal and 0.57 Å sideways from a site of Sn, with 1 S at 2.03 Å and 1 Be at 2.07 Å. From it, that site's other neighbours are 4 S at 3.22, 3.37, 3.52 and 3.56 Å. One Be lies 0.60 Å along the normal and 0.14 Å sideways from a site of Sn, with 4 S at 2.07, 2.11, 2.13 and 2.15 Å. A site of S is empty, and around it Sn–Sn is 3.98 Å, against 3.66 Å in the perfect sheet. Those two sites are 2.57 Å apart. The sheet bends by 0.2 Å across the cell."}, {"method": "r²SCAN+rVV10, roughly, in the small cell", "above_the_lowest_eV": 0.15, "net_spin_μB": 0, "structure": "One S lies 0.24 Å beyond the sheet's outer plane of atoms, bridging two atoms, with 1 S at 2.04 Å and 1 Be at 2.06 Å. One Be lies 0.24 Å along the normal and 0.68 Å sideways from a site of Sn, with 4 S at 2.06, 2.14 (×2) and 2.16 Å. From it, that site's other neighbours are 2 S at 3.17 and 3.45 Å. Around a taken site of Sn, S–S has closed from 3.66 to 3.22 Å. A site of S is empty, and around it Sn–Sn is 4.03 Å, against 3.66 Å in the perfect sheet. Those two sites are 2.56 Å apart. The sheet bends by 0.2 Å across the cell."}, {"method": "r²SCAN+rVV10, roughly, in the small cell", "above_the_lowest_eV": 0.17, "net_spin_μB": 0, "structure": "One S lies 0.88 Å inwards and 0.74 Å sideways from a site of S, with 1 S at 2.11 Å, 1 Be at 2.13 Å and 2 Sn at 2.84 and 2.86 Å. One Be lies 0.68 Å along the normal and 0.71 Å sideways from a site of Sn, with 4 S at 2.08, 2.13 and 2.16 (×2) Å. From it, that site's other neighbours are 2 S at 3.00 and 3.79 Å. Those two sites are 2.58 Å apart. The sheet bends by 0.2 Å across the cell."}, {"method": "r²SCAN+rVV10, roughly, in the small cell", "above_the_lowest_eV": 0.51, "net_spin_μB": 0, "structure": "One S lies 0.69 Å beyond the sheet's outer plane of atoms, with 1 S at 2.04 Å and 1 Sn at 2.46 Å. One Be lies 0.59 Å along the normal and 0.45 Å sideways from a site of Sn, with 4 S at 2.12, 2.17, 2.20 and 2.22 Å. From it, that site's other neighbours are 1 S at 3.48 Å. A site of S is empty, and around it Sn–Sn is 3.92 Å, against 3.66 Å in the perfect sheet. Those two sites are 2.57 Å apart. Of the host's atoms, these have drawn apart: S–Sn from 2.57 to 3.28 Å."}], "run_times": ["r²SCAN+rVV10 single point in our DFT code (36 atoms): 12 s on 4 vCPUs (AMD EPYC).", "r²SCAN+rVV10 rough relaxations of the search, up to eight in turn, in our DFT code, 15 runs (36 atoms): 43 to 1,118 s each on 4 vCPUs (AMD EPYC, Intel Xeon).", "relaxations with a learned potential, and not DFT (36 atoms): 11 s on one shared H100.", "relaxations with the learned potential PET-MAD, and not DFT (36 atoms): 94 s on 16 vCPUs (Intel Xeon).", "r²SCAN+rVV10 single point in our DFT code, 7 runs (108 atoms): 27 to 304 s each on 16 vCPUs (AMD EPYC, Intel Xeon).", "r²SCAN+rVV10 relaxation in our DFT code, 16 runs (108 atoms): 78 to 311 s each on 16 vCPUs (AMD EPYC, Intel Xeon).", "HSE06 single point in our DFT code (108 atoms): 14 s on one H100.", "HSE06 relaxation in our DFT code, 18 runs (108 atoms): 11 to 48 s each on one H100.", "HSE06 search for a lower electronic state in our DFT code, 9 runs (108 atoms): 25 to 41 s each on one H100.", "r²SCAN+rVV10 search for a lower electronic state in our DFT code, 8 runs (108 atoms): 99 to 456 s each on 16 vCPUs (AMD EPYC, Intel Xeon).", "screened hybrid single point in our DFT code (108 atoms): 26 s on one H200.", "screened hybrid single point with a search for a lower electronic state in our DFT code, 5 runs (108 atoms): 35 to 89 s each on one H100.", "rev-vdW-DF2 single point in our DFT code (108 atoms): 23 s on 16 vCPUs (AMD EPYC).", "rev-vdW-DF2 relaxation with a search for a lower electronic state in our DFT code, 5 runs (108 atoms): 132 to 334 s each on 16 vCPUs (Intel Xeon).", "r²SCAN+rVV10 spin–orbit single point in our DFT code (108 atoms): 13 s on one H200.", "r²SCAN+rVV10 spin–orbit single point with a search for a lower electronic state in our DFT code, 5 runs (108 atoms): 11 to 33 s each on one H100."]}